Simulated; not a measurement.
{"formula": "In2GaNpBr6", "space_group": "R3", "property": "refractive index and optical absorption", "method": {"name": "r²SCAN+rVV10 by independent particles, moved to HSE06's gap, without excitons, local fields, phonons or spin–orbit coupling", "program": "dft", "known_error": "We have no test on magnets, and in our tests on 54 other crystals with direct gaps over 1.2 eV, it missed the refractive index measured below the gap by 3% on average."}, "notes": ["In a magnet one shift for all transitions is crude, and those within an ion's own shell, which colour many such crystals, are missing. With Np, spin–orbit coupling could lower the edge by anything from almost nothing to about 1.2 eV, and no value from this spectrum is corrected for that. If p, d or f levels of Np form a band edge, spin–orbit coupling mixes them, which can brighten a weak or forbidden transition, though not one that parity forbids. r²SCAN+rVV10 misplaces the f levels of Np, so the transitions from or to them are unreliable.", "Spin–orbit coupling, which is left out, splits a partly filled f shell, and may change the gap and this spectrum markedly.", "The onsets share the error of HSE06's gap. We have no test on such magnets, and in our tests on four magnetic dioxides of actinides HSE06 missed the measured gap by 0.3 eV on average.", "Coordinates of k are in the reciprocal axes of the conventional cell.", "The remaining notes are on the crystal's structure and ground state.", "A partly filled 5f shell has several states in r²SCAN, and a calculation can end in one that is up to 0.1 eV per atom above the lowest, with another gap and another ranking of the magnetic orders.", "The ground state's moments on neptunium are the spins alone, without the orbital moments that spin–orbit coupling brings. The real moments on neptunium, and their order, may be quite different, or they may vanish.", "r²SCAN puts the filled 5f levels of neptunium too high and the empty ones too low, so the real gap may be much wider than r²SCAN's, as it was by 1.5 to 2 eV in our tests of three dioxides.", "r²SCAN+rVV10 can choose the wrong magnetic order, or give one to a crystal that really has none."], "caution": "The crystal's structure or ground state is in some doubt; see the notes after the results.", "values": {"refractive_index_at_long_wavelengths": 2.02, "electronic_permittivity": 4.1, "refractive_index_at_589_nm": 2.1, "refractive_index_at_589_nm_by_polarisation": {"across c": 2.11, "along c": 2.07}, "birefringence_at_long_wavelengths": 0.033, "birefringence_at_589_nm": 0.033, "abbe_number": 20, "onset_of_direct_absorption_at_1_per_μm_eV": 3.46, "onset_above_band_gap_eV": 0.17, "onset_of_direct_absorption_at_10_per_μm_eV": 4.4, "direct_absorption_at_589_nm_per_μm": 0, "efficiency_of_an_ideal_solar_cell_0.5_μm_thick_by_direct_absorption_percent": 0.8}, "structure": {"cell": {"a": 8.157, "c": 18.418}, "sites": [["In", "3a", 0, 0, 0], ["In", "3a", 0, 0, 0.484], ["Ga", "3a", 0, 0, 0.2273], ["Np", "3a", 0, 0, 0.7141], ["Br", "9b", -0.0051, 0.4044, 0.4573], ["Br", "9b", 0.0732, 0.6856, 0.2782]], "relaxed_in": "r²SCAN+rVV10", "starting_structure": "a calculated one from the Alexandria database"}, "ground_state": {"method": "r²SCAN+rVV10", "program": "dft", "energy_above_hull_meV_per_atom": 106, "magnetic_order": "ferromagnetic", "kind_of_order_is_decided_in_this_method": false}, "notes_on_the_results": {"notes": ["Every transition is moved up by 1.46 eV, which makes the least direct gap 3.35 eV, as in HSE06. The band gap in HSE06 is 3.28 eV, and without phonons nothing is absorbed between the two.", "The transition across r²SCAN+rVV10's least direct gap, at the zone-boundary point k = (0, 0, 1.5), is forbidden or nearly so: its Kane energy 2|p|²/m is under 0.01 eV. The first transition at that point whose mean Kane energy is 1 eV or more lies 1.09 eV higher.", "The polarisations' onsets lie close together: their spread, from where one reaches 1 per μm to where all do, is 0.01 eV.", "Up to 10 eV, the mean ε₂, smoothed by 0.1 eV, has peaks of 1.7 at 4.6 eV and 8.1 at 7.1 eV.", "The remaining notes are on the crystal's structure and ground state.", "The crystal's relaxation moved far from the starting structure.", "The magnetic order is undecided, since the lowest states are too close to rank with confidence. The spins lie 7.7 Å or more apart and hardly couple, so they would be paramagnetic at all but the lowest temperatures."]}, "run_times": {"this_property": ["HSE06 single point with band energies, 3 runs (10 atoms, 3×3×3 k-mesh, spin-polarised): from 3.3 min (bands at 1 k-point) to 4.9 min (bands at 5 k-points) on 16 vCPUs (Intel Xeon), summing to 13 min.", "PBEsol+U single point, 3 runs (10 atoms, 9 k-points, spin-polarised): 14 to 35 s each on 4 vCPUs (Intel Xeon), summing to 73 s.", "PBEsol+U search for the lowest filling of the orbitals (10 atoms, 9 k-points, spin-polarised, light settings): 87 s on 4 vCPUs (Intel Xeon).", "r²SCAN+rVV10 single point with independent-particle optics, 2 runs (10 atoms, 128 k-points, spin-polarised): 1.8 min (1 k-point for the optics, 33 empty bands) and 20 min (73 empty bands, k·p interpolation between the k-points) on 16 vCPUs (Intel Xeon).", "Together these used 9.4 vCPU-hours."]}}